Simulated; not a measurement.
{"series": "CH₃OH splitting across La–O in amorphous films", "what_changes": "the film", "about": "These values are gathered from the members' own records, and the series may have further members that aren't given here. A pair of members is compared in the methods that have both. The methods disagree on it if two put it in opposite orders, each by more than any stated margin, and it's otherwise too close to tell if one is within that margin. Signs are counted likewise. A percentage is null where the mean size is within the margin. Agreement between methods doesn't show that they're right.", "quantities": [{"quantity": "the lowest energy of reaction, in eV", "methods_and_checks": ["Plane-wave PAW DFT in VASP 6.6.1, at Γ, in periodic amorphous cells with no surface, which a learned potential quenched or annealed and DFT relaxed. The learned potential PET-MAD searched the bonds, and r²SCAN+rVV10 repeated a few. The other methods are single points at its structures. A molecule H–Y splits across a bond M–X, to give M–Y and X–H. It reacts, with no second one to help it, and energies have no zero-point term. A top is a path's highest saddle, and its barrier counts from the lowest minimum found before it, inside the film. A lowest value is among the few bonds that DFT repeated, and a typical one is a mean over about three near the potential's median. Energies over the free gas include the strain of making room in a cell of fixed volume, which a surface would spare, and which can outweigh the bonds' own energies in a dense film or for a large molecule. At a metal, Y usually ends among several cations, of which M is only one and needn't be the nearest, so a film's different bonds can give much the same products. In a silicate X may have no second Si, so that the reaction there cuts no bridge between two Si. These reactions missed our thin check against measurements: the lowest energies of reaction were about 1.1 eV (530%) too low, the measured ones lay between our lowest and typical ones, and one of three orders was wrong. In small molecules all four functionals put such tops about 0.2 eV (15%) under CCSD(T)'s, so their agreement doesn't bound the error. A typical value is also unsure by about 0.2 eV (11 to 27%), from the choice of bonds. In films with a metal, a harder search moved values by up to 0.4 eV (about half their size), and a large molecule's typical ones by far more."], "members": [{"member": "amorphous LaAlO₃", "note": "M and X stay bonded.", "r²SCAN+rVV10": -1.37, "r²SCAN": -0.86, "rev-vdW-DF2": -1.01, "PBE0-D3(BJ)": -1.38}, {"member": "amorphous La₂O₃", "note": "None is given, as at a bond that DFT didn't try or didn't finish the potential puts the products 0.3 eV or more under DFT's lowest."}, {"member": "amorphous La₂Si₂O₇", "note": "M and X stay bonded.", "r²SCAN+rVV10": -1.16, "r²SCAN": -0.66, "rev-vdW-DF2": -0.92, "PBE0-D3(BJ)": -1.03}], "agreement": {"margin": 0.1, "all methods": {"on_each_member's_sign": {"agree": 2, "disagree": 0}, "on_each_pair's_order": {"agree": 0, "disagree": 0, "too_close_to_tell": 1}}, "r²SCAN against r²SCAN+rVV10": {"on_each_member's_sign": {"agree": 2, "disagree": 0}, "on_each_pair's_order": {"agree": 1, "disagree": 0}, "mean_difference": 0.505, "mean_absolute_difference_as_percent_of_the_mean_size": 39.9, "mean_absolute_difference_in_changes_between_members_as_percent_of_their_mean_size": 4.8}, "rev-vdW-DF2 against r²SCAN+rVV10": {"on_each_member's_sign": {"agree": 2, "disagree": 0}, "on_each_pair's_order": {"agree": 0, "disagree": 0, "too_close_to_tell": 1}, "mean_difference": 0.3, "mean_absolute_difference_as_percent_of_the_mean_size": 23.7, "mean_absolute_difference_in_changes_between_members_as_percent_of_their_mean_size": 57.1}, "PBE0-D3(BJ) against r²SCAN+rVV10": {"on_each_member's_sign": {"agree": 2, "disagree": 0}, "on_each_pair's_order": {"agree": 1, "disagree": 0}, "mean_difference": 0.06, "mean_absolute_difference_as_percent_of_the_mean_size": 5.5, "mean_absolute_difference_in_changes_between_members_as_percent_of_their_mean_size": 66.7}}}, {"quantity": "a typical top over the free gas, in eV", "methods_and_checks": ["Plane-wave PAW DFT in VASP 6.6.1, at Γ, in periodic amorphous cells with no surface, which a learned potential quenched or annealed and DFT relaxed. The learned potential PET-MAD searched the bonds, and r²SCAN+rVV10 repeated a few. The other methods are single points at its structures. A molecule H–Y splits across a bond M–X, to give M–Y and X–H. It reacts, with no second one to help it, and energies have no zero-point term. A top is a path's highest saddle, and its barrier counts from the lowest minimum found before it, inside the film. A lowest value is among the few bonds that DFT repeated, and a typical one is a mean over about three near the potential's median. Energies over the free gas include the strain of making room in a cell of fixed volume, which a surface would spare, and which can outweigh the bonds' own energies in a dense film or for a large molecule. At a metal, Y usually ends among several cations, of which M is only one and needn't be the nearest, so a film's different bonds can give much the same products. In a silicate X may have no second Si, so that the reaction there cuts no bridge between two Si. These reactions missed our thin check against measurements: the lowest energies of reaction were about 1.1 eV (530%) too low, the measured ones lay between our lowest and typical ones, and one of three orders was wrong. In small molecules all four functionals put such tops about 0.2 eV (15%) under CCSD(T)'s, so their agreement doesn't bound the error. A typical value is also unsure by about 0.2 eV (11 to 27%), from the choice of bonds. In films with a metal, a harder search moved values by up to 0.4 eV (about half their size), and a large molecule's typical ones by far more."], "members": [{"member": "amorphous LaAlO₃", "note": "It's over 3 bonds. The potential found a path of this reaction's own at only 15 of 24 random bonds. M and X stay bonded at 3 of them. A doubt at one of them: With the gas taken from the path's start, the film relaxes to a form 0.90 eV over its first, so energies over the bare film may be too high by as much, and the barrier off by as much. The path's own end is only 0.07 eV under its top, so the way on to the products' lowest form may pass higher.", "r²SCAN+rVV10": 2.23, "r²SCAN": 2.73, "rev-vdW-DF2": 2.37, "PBE0-D3(BJ)": 2.17}, {"member": "amorphous La₂O₃", "note": "Of the 2 typical bonds studied, the molecule falls apart with no barrier once it's put there at 2."}, {"member": "amorphous La₂Si₂O₇", "note": "It's over 2 bonds. Of the 3 typical bonds studied, the molecule falls apart from a start with the bond already open at 1.", "r²SCAN+rVV10": 1.74, "r²SCAN": 2.23, "rev-vdW-DF2": 1.94, "PBE0-D3(BJ)": 1.7}], "agreement": {"margin": 0.1, "all methods": {"on_each_member's_sign": {"agree": 2, "disagree": 0}, "on_each_pair's_order": {"agree": 1, "disagree": 0}}, "r²SCAN against r²SCAN+rVV10": {"on_each_member's_sign": {"agree": 2, "disagree": 0}, "on_each_pair's_order": {"agree": 1, "disagree": 0}, "mean_difference": 0.495, "mean_absolute_difference_as_percent_of_the_mean_size": 24.9, "mean_absolute_difference_in_changes_between_members_as_percent_of_their_mean_size": 2.0}, "rev-vdW-DF2 against r²SCAN+rVV10": {"on_each_member's_sign": {"agree": 2, "disagree": 0}, "on_each_pair's_order": {"agree": 1, "disagree": 0}, "mean_difference": 0.17, "mean_absolute_difference_as_percent_of_the_mean_size": 8.6, "mean_absolute_difference_in_changes_between_members_as_percent_of_their_mean_size": 12.2}, "PBE0-D3(BJ) against r²SCAN+rVV10": {"on_each_member's_sign": {"agree": 2, "disagree": 0}, "on_each_pair's_order": {"agree": 1, "disagree": 0}, "mean_difference": -0.05, "mean_absolute_difference_as_percent_of_the_mean_size": 2.5, "mean_absolute_difference_in_changes_between_members_as_percent_of_their_mean_size": 4.1}}}, {"quantity": "a typical energy of reaction, in eV", "methods_and_checks": ["Plane-wave PAW DFT in VASP 6.6.1, at Γ, in periodic amorphous cells with no surface, which a learned potential quenched or annealed and DFT relaxed. The learned potential PET-MAD searched the bonds, and r²SCAN+rVV10 repeated a few. The other methods are single points at its structures. A molecule H–Y splits across a bond M–X, to give M–Y and X–H. It reacts, with no second one to help it, and energies have no zero-point term. A top is a path's highest saddle, and its barrier counts from the lowest minimum found before it, inside the film. A lowest value is among the few bonds that DFT repeated, and a typical one is a mean over about three near the potential's median. Energies over the free gas include the strain of making room in a cell of fixed volume, which a surface would spare, and which can outweigh the bonds' own energies in a dense film or for a large molecule. At a metal, Y usually ends among several cations, of which M is only one and needn't be the nearest, so a film's different bonds can give much the same products. In a silicate X may have no second Si, so that the reaction there cuts no bridge between two Si. These reactions missed our thin check against measurements: the lowest energies of reaction were about 1.1 eV (530%) too low, the measured ones lay between our lowest and typical ones, and one of three orders was wrong. In small molecules all four functionals put such tops about 0.2 eV (15%) under CCSD(T)'s, so their agreement doesn't bound the error. A typical value is also unsure by about 0.2 eV (11 to 27%), from the choice of bonds. In films with a metal, a harder search moved values by up to 0.4 eV (about half their size), and a large molecule's typical ones by far more."], "members": [{"member": "amorphous LaAlO₃", "note": "It's over 3 bonds. The potential found a path of this reaction's own at only 15 of 24 random bonds. M and X stay bonded at 3 of them. A doubt at one of them: With the gas taken from the path's start, the film relaxes to a form 0.90 eV over its first, so energies over the bare film may be too high by as much, and the barrier off by as much.", "r²SCAN+rVV10": 1.56, "r²SCAN": 2.07, "rev-vdW-DF2": 1.71, "PBE0-D3(BJ)": 1.54}, {"member": "amorphous La₂O₃", "note": "It's over 2 bonds. The potential found a path of this reaction's own at only 11 of 24 random bonds. M and X stay bonded at 2 of them.", "r²SCAN+rVV10": -0.05, "r²SCAN": 0.48, "rev-vdW-DF2": 0.2, "PBE0-D3(BJ)": -0.03}, {"member": "amorphous La₂Si₂O₇", "note": "It's over 3 bonds.", "r²SCAN+rVV10": 1.01, "r²SCAN": 1.5, "rev-vdW-DF2": 1.26, "PBE0-D3(BJ)": 0.95}], "agreement": {"margin": 0.1, "all methods": {"on_each_member's_sign": {"agree": 2, "disagree": 0, "too_close_to_tell": 1}, "on_each_pair's_order": {"agree": 3, "disagree": 0}}, "r²SCAN against r²SCAN+rVV10": {"on_each_member's_sign": {"agree": 2, "disagree": 0, "too_close_to_tell": 1}, "on_each_pair's_order": {"agree": 3, "disagree": 0}, "mean_difference": 0.51, "mean_absolute_difference_as_percent_of_the_mean_size": 58.4, "mean_absolute_difference_in_changes_between_members_as_percent_of_their_mean_size": 2.5}, "rev-vdW-DF2 against r²SCAN+rVV10": {"on_each_member's_sign": {"agree": 2, "disagree": 0, "too_close_to_tell": 1}, "on_each_pair's_order": {"agree": 3, "disagree": 0}, "mean_difference": 0.217, "mean_absolute_difference_as_percent_of_the_mean_size": 24.8, "mean_absolute_difference_in_changes_between_members_as_percent_of_their_mean_size": 6.2}, "PBE0-D3(BJ) against r²SCAN+rVV10": {"on_each_member's_sign": {"agree": 2, "disagree": 0, "too_close_to_tell": 1}, "on_each_pair's_order": {"agree": 3, "disagree": 0}, "mean_difference": -0.02, "mean_absolute_difference_as_percent_of_the_mean_size": 3.8, "mean_absolute_difference_in_changes_between_members_as_percent_of_their_mean_size": 5.0}}}]}